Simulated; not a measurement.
{"formula": "CsH2PO4", "space_group": "P2_1/m", "property": "relaxed structure and ground state", "method": {"name": "HSEsol", "program": "dft", "in_general": "The crystal is relaxed with density functional theory in a plane-wave PAW code, using HSEsol, a hybrid of PBEsol with a quarter of exact exchange at short range, with spin. DFT starts from a learned potential's guess (PET-MAD or PET-OMat) where that lies near the starting structure, and from the starting structure too where the guess goes far. A few collinear magnetic orders are tried wherever a moment survives, and the relaxation keeps the starting symmetry unless such an order lowers it. All this is at 0 K, for perfectly ordered crystals, without zero-point energy, spin–orbit coupling, a Hubbard U or long-range dispersion forces. Here r²SCAN relaxes each crystal first and searches its magnetic orders. HSEsol then relaxes it again on a coarser k-mesh, and its energy is corrected to the usual mesh by the change that r²SCAN shows between the two. In HSE06, where we tested it, that leaves an error of about 2 meV per atom in an insulator, and up to 20 in a metal. Where both functionals give a crystal no moments and a gap of over 0.15 eV, and r²SCAN shows that the coarser mesh displaces its structure, that is corrected in the same way.", "caveats": ["HSEsol keeps HSE06's screening length, which HSE06's authors chose partly by its agreement with 13 solids' measured band gaps, and this crystal may have been among them.", "In the real crystal, the H of each of the shortest hydrogen bonds lies in one of two places at random. Here it lies midway between them."]}, "structure": {"cell": {"a": 4.871, "b": 6.272, "c": 7.962, "beta": 109.81}, "sites": [["Cs", "2e", 0.4579, 0.25, 0.734], ["H", "2a", 0, 0, 0], ["H", "2e", 0.6781, 0.25, 0.3487], ["P", "2e", 0.0354, 0.25, 0.2334], ["O", "2e", 0.3597, 0.25, 0.324], ["O", "2e", 0.8981, 0.25, 0.385], ["O", "4f", 0.0782, 0.549, 0.879]], "relaxed_in": "HSEsol", "starting_structure": "a calculated one from the Materials Project", "before_relaxation": {"space_group": "P2_1/m", "cell": {"a": 4.949, "b": 6.589, "c": 8.039, "beta": 107.82}, "sites": [["Cs", "2e", 0.4494, 0.25, 0.7318], ["H", "2a", 0, 0, 0], ["H", "2e", 0.6723, 0.25, 0.345], ["P", "2e", 0.0316, 0.25, 0.2298], ["O", "2e", 0.3501, 0.25, 0.318], ["O", "2e", 0.8885, 0.25, 0.3828], ["O", "4f", 0.0796, 0.5555, 0.8802]]}}, "values": {"volume_Å3_per_atom": 14.3, "density_g_per_cm3": 3.34, "formation_energy_eV_per_atom": -1.982, "band_gap_eV": 7.08, "least_direct_gap_eV": 7.19, "magnetic_order": "none"}, "measured": ["Measured at an unlisted temperature, in space group P2_1: a = 4.883 Å, b = 6.372 Å, c = 7.906 Å and β = 107.73° (Itoh et al., Journal of the Physical Society of Japan 52, 2626, 1983; COD 1535907). That crystal had deuterium in place of hydrogen. The relaxed volume is 2.3% smaller. The relaxed crystal is more symmetric than the measured one: its cell's shape differs by strains of up to 2.4%, and its atoms are displaced by up to 0.20 Å."], "notes_on_the_results": {"notes": ["Relaxed CsH₂PO₄: space group P2_1/m, 16 atoms in the primitive cell, 14.30 Å³ per atom, 3.34 g/cm³", "Neighbours: Cs has 12 O at 3.12 to 3.55 Å [1 more O at 4.04 Å]. H1 has 2 O at 1.19 Å (180° apart). H2 has 1 O at 1.01 Å, and faces 1 O at 1.50 Å (O–H···O 171°). P has 4 O (1 at 1.50, 2 at 1.54 and 1 at 1.57 Å). O1 has 1 H at 1.50 Å on another atom, 1 P at 1.50 Å and 3 Cs (1 at 3.13 and 2 at 3.33 Å). O2 has 1 H at 1.01 Å, 1 P at 1.57 Å and 3 Cs (1 at 3.17 and 2 at 3.55 Å). O3 has 1 H at 1.19 Å, 1 P at 1.54 Å and 3 Cs (1 at 3.12, 1 at 3.39 and 1 at 3.41 Å). The shortest Cs–P distance is 3.82 Å.", "Formation energy: −1.982 eV per atom, from bcc Cs (space group Im-3m), H₂ molecules, black P (space group Cmce; measured enthalpies start from red P or else from white P, which lies higher) and O₂ molecules.", "Magnetism: no moments.", "r²SCAN had relaxed the crystal to 14.51 Å³ per atom.", "Band gap (HSEsol): 7.08 eV, indirect, from the zone-boundary point k = (0.5, 0, 0) to Γ. The least direct gap is 7.19 eV, at Γ. On this structure r²SCAN's gap is 6.06 eV, and its least direct gap is 6.18 eV. Here k is in the reciprocal axes of the conventional cell."]}, "run_times": {"this_calculation": ["The learned potential PET-MAD, first guess at the structure, which DFT may not use (16 atoms): 13 s on 4 vCPUs (Intel Xeon).", "r²SCAN single point, 2 runs (16 atoms): 4 s (16 k-points) and 8 s (40 k-points, spin-polarised) on 4 vCPUs (AMD EPYC).", "r²SCAN single point, 2 runs (16 atoms, 162 k-points): 5 s each on 16 vCPUs (AMD EPYC).", "r²SCAN relaxation (16 atoms, 40 k-points, 7 steps): 14 s on 16 vCPUs (AMD EPYC).", "HSEsol relaxation (16 atoms, 16 k-points, 8 steps): 1.8 min on 16 vCPUs (AMD EPYC).", "r²SCAN single point with band energies (16 atoms, 40 k-points, bands at 101 k-points): 5 s on 16 vCPUs (AMD EPYC).", "r²SCAN single point with band energies (16 atoms, 40 k-points, bands at 10 k-points): 5 s on 4 vCPUs (AMD EPYC).", "HSEsol single point with band energies (16 atoms, 24 k-points, bands at 1 k-point): 54 s on 16 vCPUs (AMD EPYC).", "Together these used 53 vCPU-minutes."]}}